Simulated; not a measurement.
{"formula": "La4Pd12As", "space_group": "Im-3m", "property": "relaxed structure and formation energy", "method": {"name": "r²SCAN", "program": "dft", "known_error": "On alloys and other crystals with few anions or none in our tests, it missed measured formation enthalpies by 0.05 eV per atom and volumes by 1.5% on average. Its competing phases and elements may have used any of our builds. Put on one zero, their energies agreed within 0.13 meV per atom in nine of ten, but about one magnetic run in fifty ended in another state."}, "notes": ["A learned potential took the relaxation's first steps, and DFT finished it. No distortion of lower symmetry was looked for, except any that an order of spins or orbitals brings, so the crystal may be unstable against one.", "The hull is built from a list of measured and predicted phases of these elements, in the same method. Most of those were relaxed by a learned potential and then loosely by DFT, which in a few left the potential's cell as it was.", "In our tests the cohesive energies of 22 transition metals missed by 0.4 eV per atom on average, and a compound carries its elements' errors in proportion.", "The states at the Fermi level are averaged over about 0.1 eV.", "A label such as Pd1 counts that element's sites, in the structure's order.", "The formation energy is relative to double hcp La, fcc Pd (ferromagnetic in r²SCAN, unlike the real metal; the moments lower that metal by about 10 meV per Pd atom) and black As (not its usual form).", "Our list of phases has no other structure of this formula, so none was compared."], "values": {"formation_energy_eV_per_atom": -0.854, "energy_above_hull_meV_per_atom": 0, "cohesive_energy_eV_per_atom": 4.84, "band_gap_eV": 0.0, "states_at_fermi_level_per_eV_per_atom": 0.21, "unenhanced_sommerfeld_coefficient_mJ_per_K2_per_mol_of_atoms": 0.5, "density_g_per_cm3": 9.92, "volume_Å3_per_atom": 18.79, "magnetic_order": "none", "dimensions_of_bonding": 3, "is_polar": false, "nearest_neighbours_Å": {"Pd–As": 2.51, "Pd–Pd": 2.81, "La–Pd": 3.05}, "neighbours": {"La": "12 Pd (6 at 3.05 and 6 at 3.07 Å) [cuboctahedron]", "Pd1": "8 Pd (4 at 2.81 and 4 at 3.05 Å) and 4 La at 3.05 Å [cuboctahedron]", "Pd2": "1 As at 2.51 Å, 4 Pd at 2.81 Å and 4 La at 3.07 Å", "As": "6 Pd at 2.51 Å [AsPd₆ octahedron]"}, "lowest_mixture_of_other_formulas": [{"formula": "LaPd3", "space_group": "Pm-3m", "share_of_atoms": 0.588, "formation_energy_eV_per_atom": -0.82, "structure_is_from": "the Materials Project"}, {"formula": "La2Pd8As", "space_group": "Amm2", "share_of_atoms": 0.324, "formation_energy_eV_per_atom": -0.758, "structure_is_by_analogy": true}, {"formula": "LaPdAs", "space_group": "P6_3/mmc", "share_of_atoms": 0.088, "formation_energy_eV_per_atom": -1.398, "structure_is_from": "the Materials Project"}], "energy_above_that_mixture_meV_per_atom": -3}, "structure": {"cell": {"a": 8.613}, "sites": [["La", "8c", 0.25, 0.25, 0.25], ["Pd", "12d", 0.25, 0, 0.5], ["Pd", "12e", 0.2912, 0, 0], ["As", "2a", 0, 0, 0]], "relaxed_in": "r²SCAN", "before_relaxation": {"source": "a guess, made by putting other elements into another crystal's structure, and relaxing or resizing it with learned potentials", "space_group": "Im-3m", "cell": {"a": 8.621}, "sites": [["La", "8c", 0.25, 0.25, 0.25], ["Pd", "12d", 0.25, 0, 0.5], ["Pd", "12e", 0.2922, 0, 0], ["As", "2a", 0, 0, 0]]}}, "notes_on_the_results": {"notes": ["The relaxed crystal is itself among the listed phases, one built by analogy with a form of La₄Pd₁₂Sn.", "No lower state came from starting with parallel spins."]}, "run_times": {"relaxation_and_ground_state": ["The learned potential PET-MAD, first guess at the structure, which DFT may not use (17 atoms): 11 s on 4 vCPUs (Intel Xeon).", "r²SCAN single point, 5 runs (17 atoms): from 9 s (5×5×5 k-mesh, light settings) to 20 s (5×5×5 k-mesh, spin-polarised, light settings) on 4 vCPUs, summing to 81 s.", "r²SCAN relaxation (17 atoms, 5×5×5 k-mesh, 4 steps): 5 s on 16 vCPUs (AMD EPYC).", "r²SCAN single point with band energies (17 atoms, 6×6×6 k-mesh, bands at 47 k-points): 14 s on 16 vCPUs (Intel Xeon).", "Together these used 11 vCPU-minutes."]}}